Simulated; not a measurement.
{"step": "Si• + HF → Si–F + H", "site": "a dangling bond on Si, backed by one Ge, one O and one Si", "place": "0.6 Å into the Si₀.₇₅Ge₀.₂₅ from interface 1, the upper (001) face of Si₀.₇₅Ge₀.₂₅ under SiO₂", "stack": "HfO₂/SiO₂ on Si₀.₇₅Ge₀.₂₅(001)", "series": ["a molecule that passivates one dangling bond and frees an H atom (at H102, a dangling bond on Si, backed by one Ge, one O and one Si) in a stack of HfO₂/SiO₂ on Si₀.₇₅Ge₀.₂₅(001), by the molecule", "the step X• + HF → X–F + H (X is the site's own atom), at the dangling bonds in a stack of HfO₂/SiO₂ on Si₀.₇₅Ge₀.₂₅(001)", "X• + HF → X–F + H (X is the site's own atom), at the dangling bond that H102 leaves in a stack of HfO₂/SiO₂ on Si(001), and in stacks of the same bonding, by the channel's share of Ge"], "model": "The clean cell has 289 atoms and is 10.9 × 10.9 Å in the plane. It repeats 16 Å of Si₀.₇₅Ge₀.₂₅, 6 Å of amorphous SiO₂, 10 Å of amorphous HfO₂ and 6 Å of amorphous SiO₂, with no vacuum. The cell is a periodic stack of 16 Å of Si₀.₇₅Ge₀.₂₅(001), at Si's r²SCAN lattice in the plane, and 10 Å of amorphous HfO₂, of about 9.5 g/cm³, with 6 Å of amorphous SiO₂ between them on each side. The alloy is ordered, and its outermost plane on each face is all Si. The channel's two faces have 24 Si–O and 4 Si–H bonds, and 2 Si–Si between their own atoms. The film has just enough oxygen to close every shell. The learned potentials NEP89 and PET-MAD melted the film and cooled it over about 160 ps, with restraints that kept the faces' chosen bonds, the layers and a small dipole, and kept it from crystallising. It was chosen from several such quenches for a clean gap and a weak field in the channel, in r²SCAN, as HfO₂/SiO₂ on Si(001), whose elements were then changed. r²SCAN made and undid 12 defects in it, to let it settle, and relaxed its atoms and its period. A real interface has many local structures, and this is only one model.", "method": "Plane-wave PAW DFT in our DFT code, with waves that fade out about a cutoff of 510 eV and end at 561, the one k-point (¼, ¼, ¼) and 0.01 eV of Gaussian smearing. A model of springs sketched routes for this step, with its possible partners and the sides from which they meet. A learned potential followed those, and proposed 2 routes. The meta-GGA r²SCAN took a single point at each one's top, and relaxed the ends of each, with all atoms free in a fixed lattice. It ran a climbing-image nudged elastic band of five inner images on 2 of them, and the one with about the lowest top is given, with a preference for the named bonds and for low ends. The screened hybrid HSE06 then relaxed that route's ends and band again. The values in the double range-separated hybrid HISS and the long-range corrected hybrid LC-ωPBE are single points on HSE06's structures. The values in r²SCAN+rVV10 and the GGA RPBE are single points on r²SCAN's structures. The periodic images of each stage's fitted dipole are removed by this study's own model of layered dielectrics. Every functional's start, top and end were solved with a search for lower electronic states. This is one step at one site of one model, and another mechanism can be lower. The energies have no vibrations, tunnelling or temperature.", "known_errors": "Against 10 measured activation energies of H₂'s reaction with dangling bonds and of the H's loss, with zero-point terms, HSE06 was 0.35 eV off on average (16% of their size). That missed our marks, but beat predicting no change between like cases. The others' mean misses were: HISS 0.36 eV (17%), r²SCAN 0.39 eV (18%). At the Si and Ge of a channel, its barriers counted from H₂ in the gas were on average 0.33 eV too low (21%), and its energies to free an H atom 0.48 eV too high (18%). Some of the measured barriers count from H₂ dissolved in the oxide, which could move that first error by 0.1 eV (6%) either way. Those are all in Si, SiGe, SiC or SiO₂, and no other material's, passivant's or step's energy was checked. In 162 cases drawn at random, a wider search from another seed found a top over 0.1 eV lower in r²SCAN for 11, by up to 1.05 eV (65% of its barrier). In 124 cases, VASP's r²SCAN barrier on the same structures differed by 0.01 eV on average (0.9%). A site alone was relaxed once from the clean stack's structure, with no search for lower forms. ", "notes": ["In HSE06 and r²SCAN the H that is given off ends bonded to Si84, and not as a free atom.", "In HSE06 the program warned that an end may lie above its minimum, which would make the barrier from it too low.", "In r²SCAN another route's start, with the reactants placed otherwise, lies 0.78 eV under this one's, so the barrier from there is that much higher."], "conventions": "The reaction energy is the end's less the start's. Each is this route's own local minimum, with the reactants or the products side by side, and their lowest form can lie well under it. Atoms keep their numbers in the clean stack, but for added ones and the site's own H, which follow those, and z runs across the layers. Each near atom is given in one periodic image, so a bond may cross the cell's edge. An IAO charge is an atom's charge in our DFT code's intrinsic atomic orbitals.", "bonds_in_HSE06": {"broken": ["Ge79–Si84", "F290–H291"], "formed": ["Si84–H291", "Si91–F290"]}, "barrier_eV": {"HSE06": 1.0, "HISS": 1.18, "LC-ωPBE": 1.36, "r²SCAN": 0.95, "r²SCAN+rVV10": 0.94, "RPBE": 0.83}, "reverse_barrier_eV": {"HSE06": 1.8, "HISS": 2.01, "LC-ωPBE": 2.17, "r²SCAN": 1.86, "r²SCAN+rVV10": 1.83, "RPBE": 1.54}, "reaction_energy_eV": {"HSE06": -0.8, "HISS": -0.84, "LC-ωPBE": -0.81, "r²SCAN": -0.91, "r²SCAN+rVV10": -0.89, "RPBE": -0.71}, "eV over the neutral dangling bond alone and HF in the gas": {"start": {"HSE06": -0.02, "HISS": -0.05, "LC-ωPBE": -0.03, "r²SCAN": -0.21, "r²SCAN+rVV10": -0.36, "RPBE": 0.29}, "top": {"HSE06": 0.98, "HISS": 1.12, "LC-ωPBE": 1.33, "r²SCAN": 0.74, "r²SCAN+rVV10": 0.57, "RPBE": 1.12}, "end": {"HSE06": -0.82, "HISS": -0.89, "LC-ωPBE": -0.84, "r²SCAN": -1.12, "r²SCAN+rVV10": -1.25, "RPBE": -0.42}}, "eV over the neutral passivated site alone and a free H atom": {"start": {"HSE06": -0.01, "HISS": 0.08, "LC-ωPBE": 0.17, "r²SCAN": -0.08, "r²SCAN+rVV10": -0.15, "RPBE": -0.02}, "top": {"HSE06": 0.99, "HISS": 1.26, "LC-ωPBE": 1.53, "r²SCAN": 0.87, "r²SCAN+rVV10": 0.78, "RPBE": 0.81}, "end": {"HSE06": -0.81, "HISS": -0.75, "LC-ωPBE": -0.64, "r²SCAN": -0.99, "r²SCAN+rVV10": -1.04, "RPBE": -0.74}}, "reaction_energy_between_the_separated_parts_eV": {"HSE06": -0.01, "HISS": -0.14, "LC-ωPBE": -0.2, "r²SCAN": -0.13, "r²SCAN+rVV10": -0.21, "RPBE": 0.32}, "agreement_of_the_functionals": {"spread_of_the_barrier": "0.53 eV, or 53% of HSE06's barrier", "all_give_the_reaction_energy_one_sign": true}, "paths": {"HSE06": {"distance_along_it_angstrom": [0.0, 1.09, 1.43, 2.64, 4.0, 5.2, 6.4], "uncorrected_energy_eV": [0.0, 0.14, 0.1, -0.03, 0.58, 1.0, -0.8], "lengths_angstrom": {"Ge79–Si84": [2.4, 2.41, 2.4, 2.41, 2.4, 2.51, 2.79], "Si84–H291": [2.96, 3.26, 3.16, 3.37, 2.98, 2.4, 1.52], "Si91–F290": [3.15, 3.21, 3.19, 3.07, 2.78, 1.93, 1.6], "F290–H291": [0.94, 0.92, 0.93, 0.94, 0.93, 1.04, 2.43]}}, "r²SCAN": {"distance_along_it_angstrom": [0.0, 1.04, 1.36, 1.99, 3.23, 4.27, 5.49], "uncorrected_energy_eV": [0.0, 0.14, 0.1, 0.1, 0.49, 0.95, -0.91], "lengths_angstrom": {"Ge79–Si84": [2.4, 2.41, 2.41, 2.4, 2.41, 2.49, 2.74], "Si84–H291": [2.96, 3.22, 3.15, 2.87, 2.66, 2.47, 1.53], "Si91–F290": [3.12, 3.14, 3.15, 2.97, 2.73, 1.97, 1.6], "F290–H291": [0.95, 0.93, 0.93, 0.93, 0.93, 1.03, 2.44]}}}, "hydrogen's_vibrations_in_r²SCAN": {"moving_atoms_with_all_others_held": ["H291"], "harmonic_modes_per_cm": {"start": [659, 864, 3329], "top": [571, 742, 1548], "end": [495, 629, 1906]}, "note": "The top's unstable mode needs atoms that are held here, so it isn't among these, and the top's zero-point term keeps a mode too many.", "zero_point_energy_to_add_eV": {"barrier": {"H": -0.123, "D": -0.087}, "reverse_barrier": {"H": -0.01, "D": -0.007}, "reaction_energy": {"H": -0.113, "D": -0.08}}}, "rates": {"about": "Estimates as (kT/h) exp(−barrier/kT), with any zero-point term above, and with no entropy or tunnelling. They are for atoms that already lie as at that end, so the supply of a reactant isn't in them. A barrier under 0.15 eV has none, nor has a path with no top between its ends, or an end that is held or that lies over a dip. The isotope ratio is from the harmonic partition functions of the modes above. An error of 0.1 eV is a factor of 18 at 125 °C, and of 6 at 400 °C.", "forward at 125 °C": {"log10_per_second": {"HSE06": 1.8, "HISS": -0.5, "LC-ωPBE": -2.7, "r²SCAN": 2.5, "r²SCAN+rVV10": 2.6, "RPBE": 4.0}, "spread_in_decades": 6.7, "rate_over_that_with_D_for_every_moving_H": 2.7}, "forward at 400 °C": {"log10_per_second": {"HSE06": 6.6, "HISS": 5.2, "LC-ωPBE": 3.9, "r²SCAN": 7.0, "r²SCAN+rVV10": 7.0, "RPBE": 7.9}, "spread_in_decades": 4.0, "rate_over_that_with_D_for_every_moving_H": 1.7}, "reverse at 125 °C": {"log10_per_second": {"HSE06": -9.7, "HISS": -12.4, "LC-ωPBE": -14.4, "r²SCAN": -10.5, "r²SCAN+rVV10": -10.1, "RPBE": -6.4}, "spread_in_decades": 8.0, "rate_over_that_with_D_for_every_moving_H": 1.1}, "reverse at 400 °C": {"log10_per_second": {"HSE06": -0.3, "HISS": -1.8, "LC-ωPBE": -3.0, "r²SCAN": -0.7, "r²SCAN+rVV10": -0.5, "RPBE": 1.7}, "spread_in_decades": 4.7, "rate_over_that_with_D_for_every_moving_H": 1.1}}, "electrons_in_HSE06": {"gap of Si₀.₇₅Ge₀.₂₅, eV": 0.91, "start": {"iao_charges": {"F290": -0.51, "H291": 0.45, "Si91": 0.57}, "hirshfeld_spins": {"Si91": 0.54}, "localised orbitals over the valence edge of Si₀.₇₅Ge₀.₂₅": [{"eV": 0.0, "spin": "up", "filling": 1.0, "largest_shares": {"Si91": 0.38, "Si88": 0.08, "Ge81": 0.07}}]}, "top": {"iao_charges": {"F290": -0.4, "H291": 0.35, "Si91": 0.94}, "hirshfeld_spins": {"Si84": 0.12, "H291": 0.1, "Si92": 0.08, "F290": 0.06}, "localised orbitals over the valence edge of Si₀.₇₅Ge₀.₂₅": [{"eV": 0.91, "spin": "up", "filling": 1.0, "largest_shares": {"H291": 0.15, "Si84": 0.07, "Si92": 0.07, "Ge79": 0.07}}]}, "end": {"iao_charges": {"F290": -0.53, "H291": -0.05, "Si91": 1.13}, "hirshfeld_spins": {"Ge79": 0.3, "H291": 0.1, "Si84": 0.08, "Si92": 0.05}, "localised orbitals over the valence edge of Si₀.₇₅Ge₀.₂₅": [{"eV": 0.52, "spin": "down", "filling": 0.0, "largest_shares": {"Ge79": 0.25, "H291": 0.1, "Si84": 0.07, "Si92": 0.05}}]}}, "ends_in_HSE06": {"start": [{"atom": "F290", "bonds_angstrom": {"H291": 0.944}}, {"atom": "H291", "bonds_angstrom": {"F290": 0.944}}, {"atom": "Si91", "bonds_angstrom": {"O97": 1.66, "Si88": 2.323, "Ge81": 2.348}, "bond_angles_degrees": [107.2, 107.3, 111.5]}], "end": [{"atom": "F290", "bonds_angstrom": {"Si91": 1.598}}, {"atom": "H291", "bonds_angstrom": {"Si84": 1.522}}, {"atom": "Si91", "bonds_angstrom": {"F290": 1.598, "O97": 1.647, "Si88": 2.311, "Ge81": 2.334}, "bond_angles_degrees": [106.0, 106.3, 108.5, 108.8, 111.0, 116.2]}]}, "near_atoms_in_HSE06_angstrom": {"start": {"H291": [1.37, -0.38, 1.19], "F290": [0.44, -0.19, 1.16], "Si84": [2.09, 0.71, -1.47], "Si91": [-2.18, -1.02, -0.37], "O103": [0.38, 2.57, 1.18], "Si92": [1.12, 2.59, -0.31], "Ge81": [-0.59, -2.12, -1.7], "O101": [0.98, -3.02, 0.95], "Si76": [0.82, -0.68, -2.92], "O106": [2.94, -0.79, 1.23], "O272": [-1.06, -2.3, 2.57], "Si95": [3.69, -0.46, -0.22], "Si88": [-3.31, 0.62, -1.57], "Si90": [0.5, -3.74, -0.42], "Si119": [0.47, -2.87, 2.47], "O97": [-3.31, -2.15, 0.09], "O129": [-2.92, -0.32, 2.47], "O205": [-1.79, 2.03, 2.69], "O236": [1.71, -2.03, 3.13], "Si217": [-2.5, -1.75, 3.13], "Si175": [-3.2, 1.26, 2.69], "Si160": [3.19, -1.59, 2.63], "Ge79": [3.54, 1.97, -2.91], "Si94": [-4.38, -3.31, -0.36], "O169": [3.83, -0.68, 3.8], "Ge80": [-4.72, -0.76, -2.95]}, "top, those over 0.1 Å from the start": {"H291": [0.0, 0.0, 0.0], "F290": [-0.91, -0.19, 0.46], "Si84": [1.91, 0.62, -1.31], "Si91": [-2.18, -1.08, -0.7], "Ge81": [-0.55, -2.22, -1.88], "O101": [0.89, -2.9, 0.92], "O97": [-3.18, -2.1, 0.09], "Ge79": [3.44, 1.89, -2.83]}, "end, those over 0.1 Å from the start": {"H291": [0.95, -0.2, -0.19], "F290": [-1.34, -0.28, 0.62], "Si84": [1.85, 0.52, -1.19], "Si91": [-2.15, -1.0, -0.54], "Ge81": [-0.58, -2.15, -1.83], "O101": [0.89, -2.92, 0.93], "O106": [3.11, -0.9, 1.25], "O97": [-3.22, -2.09, 0.08], "O129": [-3.03, -0.31, 2.58]}}, "other_routes_in_r²SCAN": ["Its top lies 0.16 eV over the given one's."], "run_times": ["r²SCAN relaxation in our DFT code (289 atoms): 197 s on 16 vCPUs (AMD EPYC).", "r²SCAN single point with a search for lower states in our DFT code, 6 runs (288 to 290 atoms): 242 to 1,051 s each on 32 vCPUs (AMD EPYC, AMD EPYC 9755, Intel Xeon).", "sketches of the reaction's routes from a model of springs: 3 s on 2 vCPUs (AMD EPYC).", "searches for saddles and their ends with a learned potential, and not DFT (290 atoms): 59 s on one shared H100.", "r²SCAN single point in our DFT code, 2 runs (290 atoms): 115 to 126 s each on 32 vCPUs (AMD EPYC, Intel Xeon).", "r²SCAN relaxation of a reaction's end in our DFT code, 5 runs (288 to 290 atoms): 217 to 473 s each on 32 vCPUs (AMD EPYC, Intel Xeon).", "r²SCAN elastic band in our DFT code, 2 runs (290 atoms): 3,985 to 11,259 s each on 32 vCPUs (AMD EPYC, Intel Xeon).", "r²SCAN relaxation of a reaction's end in our DFT code (289 atoms): 209 s on 16 vCPUs (AMD EPYC).", "HSE06 relaxation in our DFT code (289 atoms): 642 s on 32 vCPUs (AMD EPYC).", "HSE06 single point with a search for lower states in our DFT code, 2 runs (288 to 289 atoms): 63 to 87 s each on one H200.", "HSE06 relaxation of a reaction's end in our DFT code, 2 runs (290 atoms): 1,221 to 2,403 s each on 32 vCPUs (Intel Xeon).", "HSE06 elastic band in our DFT code (290 atoms): 736 s on one H100.", "HSE06 single point with a search for lower states in our DFT code (290 atoms): 2,529 s on 60 vCPUs (Intel Xeon).", "HSE06 single point with a search for lower states in our DFT code, 3 runs (289 to 290 atoms): 81 to 121 s each on one H100.", "HSE06 relaxation of a reaction's end in our DFT code (288 atoms): 37 s on one H200.", "HSE06 relaxation of a reaction's end in our DFT code (289 atoms): 24 s on one H100.", "HISS single point with a search for lower states in our DFT code, 4 runs (289 to 290 atoms): 86 to 143 s each on one H100.", "HISS single point with a search for lower states in our DFT code (290 atoms): 2,518 s on 60 vCPUs (AMD EPYC).", "HISS single point with a search for lower states in our DFT code (288 atoms): 80 s on one H200.", "RPBE single point with a search for lower states in our DFT code, 6 runs (288 to 290 atoms): 91 to 690 s each on 32 vCPUs (AMD EPYC, AMD EPYC 9755, Intel Xeon).", "r²SCAN+rVV10 single point with a search for lower states in our DFT code, 6 runs (288 to 290 atoms): 119 to 825 s each on 32 vCPUs (AMD EPYC, AMD EPYC 9755, Intel Xeon).", "LC-ωPBE single point with a search for lower states in our DFT code (290 atoms): 5,554 s on 60 vCPUs (Intel Xeon).", "LC-ωPBE single point with a search for lower states in our DFT code, 2 runs (288 to 289 atoms): 138 to 144 s each on one H200.", "LC-ωPBE single point with a search for lower states in our DFT code, 3 runs (289 to 290 atoms): 163 to 248 s each on one H100.", "r²SCAN displacements of hydrogen in our DFT code, 3 runs (290 atoms): 685 to 876 s each on 32 vCPUs (AMD EPYC 9755, Intel Xeon)."]}